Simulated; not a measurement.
{"formula": "La6ScZn2", "space_group": "C2/m", "property": "orbital make-up of the electronic states", "method": {"name": "r²SCAN, with Löwdin's projections of the states", "program": "our DFT code", "known_error": "In our tests on 61 crystals, our DFT code and VASP agreed within 0.05 eV on a centre and 1 point on a share nine times in ten, but another choice of orbitals often changes a share by 10 to 60% of itself, and typically moves a centre by 0.1 eV, or by 0.3 for an early metal's d and 0.7 for a metal's p."}, "notes": ["Our DFT code projects the states on free atoms' orbitals, made orthogonal by Löwdin's method, and our own script averages over energy, so counts and shares are approximate.", "A shell's centre is the mean energy of the middle 80% of its filled states, over all its element's atoms, and its marks are the means around their 10% and 90% points. Its count includes its share of the bonds, so a formally empty shell has one too.", "In our tests against measurement (in arXiv:1505.05245 and arXiv:2007.11150), r²SCAN put the d states of Zn and Cd 1.6 to 3.2 eV too high.", "Energies are from the Fermi level, and states are counted down to −12 eV, or −17 for La 5d, Sc 3d and Zn 3d. A shell may have gaps between its marks, so its centre is a mean and needn't be a level. Weight in a distant band can pull a mark far out, and the centre too.", "Densities of states are of both spins, and are converged to about 5%, except beside narrow peaks and in dips. Those at the Fermi level are averaged over about 0.1 eV, so beside a steep edge they take in its tail.", "The rest of the states lies in shells that aren't named, such as most elements' outer s, or in no orbital, as between the atoms. Most metals' empty p shells aren't projected on, so their neighbours' counts and shares take in part of that weight.", "The d shells of La and Sc are wide enough to take in part of the neighbours' states, so their weight in the filled states and at the Fermi level can be too high.", "The f shell of La is empty in the free atom, so its count is mixed in from other states, and its weight in the filled states and at the Fermi level depends much on the projection."], "caution": "The crystal's structure or ground state is in some doubt; see the notes after the results.", "values": {"filled_shells": {"La 5d": {"electrons_per_atom": 2.5, "centre_eV": -1.04, "lower_mark_eV": -2.7, "upper_mark_eV": -0.2}, "La 4f": {"electrons_per_atom": 0.1, "centre_eV": -0.69, "lower_mark_eV": -2.0, "upper_mark_eV": -0.1}, "Sc 3d": {"electrons_per_atom": 1.7, "centre_eV": -1.02, "lower_mark_eV": -3.4, "upper_mark_eV": -0.2}, "Zn 3d": {"electrons_per_atom": 9.9, "centre_eV": -7.13, "lower_mark_eV": -7.2, "upper_mark_eV": -7.1}}, "states_at_the_fermi_level_per_eV_per_atom": 1.09, "mean_states_per_eV_per_atom_in_ranges_from_the_fermi_level": {"−1.5 to 0 eV": 1.2, "−0.3 to 0 eV": 1.07, "0 to 0.3 eV": 1.09, "0 to 1.5 eV": 1.45}, "shares_at_the_fermi_level_percent": {"La 5d": 64, "Sc 3d": 12, "La 4f": 8, "the rest": 16}, "states_at_the_fermi_level_per_eV_per_atom_of_its_element": {"La 5d": 1.05, "La 4f": 0.13, "Sc 3d": 1.14, "Zn 3d": 0.012}}, "structure": {"cell": {"a": 12.996, "b": 3.721, "c": 12.044, "beta": 108.52}, "sites": [["La", "4i", 0.0379, 0, 0.3221], ["La", "4i", 0.3079, 0, 0.3976], ["La", "4i", 0.3174, 0, 0.1227], ["Sc", "2a", 0, 0, 0], ["Zn", "4i", 0.3646, 0, 0.8328]], "relaxed_in": "r²SCAN", "starting_structure": "a calculated one from the Alexandria database"}, "ground_state": {"method": "r²SCAN", "program": "our DFT code", "energy_above_hull_meV_per_atom": 38, "magnetic_order": "ferrimagnetic", "kind_of_order_is_decided_in_this_method": false}, "notes_on_the_results": {"notes": ["Within 1.5 eV of the Fermi level the density of states, per eV and atom and averaged over about 0.1 eV, is highest (2.19) at the upper end of that range. Within 1.5 eV of the Fermi level it is lowest (1.01) at +0.35 eV.", "The remaining notes are on the crystal's structure and ground state.", "The magnetic order is undecided, since a rougher run with opposed spins, which are slight within the atomic spheres, ended near or below parallel spins and wasn't followed up. DFT often gives a metal weak moments that the real one lacks, so this one's may not be real."]}, "run_times": {"this_property": ["Our DFT code, r²SCAN single point with density of states, 2 runs (9 atoms, 10×10×10 k-mesh, 19×19×19 k-mesh for the density of states, spin-polarised): 8.9 to 12 min each on 16 vCPUs (AMD EPYC).", "Our DFT code, r²SCAN single point with density of states, 2 runs (9 atoms, 15×15×15 k-mesh, 19×19×19 k-mesh for the density of states, spin-polarised): 12 to 15 min each on 32 vCPUs (AMD EPYC).", "Together these used 20 vCPU-hours."]}}